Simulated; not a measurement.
{"formula": "In5P3Te3", "space_group": "Pmm2", "property": "plasma frequency and Fermi velocity", "method": {"name": "r²SCAN+rVV10", "program": "The DFT code and BoltzTraP2 26.3.1", "known_error": "In our tests on 28 metals, its plasma frequencies missed the measured ones by 13% in the median and were mostly too high, most of all in the magnets Fe and FeSn, at 1.7 and 2.6 times the measured."}, "caution": "Some of these results are doubtful; see the notes after them.", "structure": {"cell": {"a": 4.247, "b": 12.805, "c": 6.04}, "sites": [["In", "1a", 0, 0, 0], ["In", "2g", 0, 0.3297, 0.0368], ["In", "2h", 0.5, 0.1566, 0.4989], ["P", "1c", 0.5, 0, 0.7594], ["P", "2g", 0, 0.159, 0.2578], ["Te", "1b", 0, 0.5, 0.3113], ["Te", "2h", 0.5, 0.3465, 0.7314]], "relaxed_in": "r²SCAN+rVV10", "starting_structure": "a calculated one, made by putting other elements into a structure from the Materials Project or the Crystallography Open Database and relaxing it with the learned potential PET-OMat"}, "values": {"plasma_frequency_eV": null, "rms_fermi_velocity_1e5_m_per_s": null, "resistivity_times_mean_free_path_1e-16_ohm_m2": null}, "ground_state": {"method": "r²SCAN+rVV10", "program": "dft", "energy_above_hull_meV_per_atom": 17, "magnetic_order": "none"}, "notes_on_the_results": {"notes": ["BoltzTraP2 interpolated the bands from 288 irreducible k-points. The sums over the Fermi surface are at 300 K, without spin–orbit coupling. The plasma frequency is Drude's, unscreened. All electrons are taken to have one mean free path λ, which isn't calculated. Correlations that make electrons heavier are left out. The figures below failed a check, so they are only a guide, and aren't given as values.", "The plasma frequency is 0.23 eV along a, 0.17 along c and 0.17 along b, with a root mean square of 0.19. The root-mean-square velocity is 3.36 × 10⁵ m/s. On their own k-mesh, these sums have 0.004 states per eV and atom at the Fermi level.", "The resistivity times λ is 3300 × 10⁻¹⁶ Ω m² along a, 6500 along c and 8700 along b, with a harmonic mean of 5300. A product of over 999 isn't given as a value, since it is only rough, and the k-mesh's noise can make it far too low.", "With under 0.02 states per eV and atom at the Fermi level the sums are unsure, since the k-meshes may miss or misjudge such small pockets of carriers. The valence and conduction bands overlap by next to nothing, if at all, so the number of carriers depends strongly on the temperature.", "A plasma frequency under 0.2 eV may be mostly the k-mesh's noise.", "The remaining notes are on the crystal's structure and ground state.", "The ground state's bands, in r²SCAN+rVV10, touch or overlap only slightly, and that functional can close a real gap."]}, "run_times": {"this_property": ["r²SCAN+rVV10 single point with band energies, 5 runs (11 atoms, 140 k-points): from 14 s (bands at 50 k-points) to 29 s (bands at 288 k-points) on 16 vCPUs (AMD EPYC), summing to 1.9 min.", "BoltzTraP2, band interpolation and Boltzmann transport, 3 runs (11 atoms, 2 bands): from 2 s (130 irreducible k-points) to 3 s (50 irreducible k-points) on 4 vCPUs (AMD EPYC), summing to 7 s.", "Together these used 31 vCPU-minutes."]}}